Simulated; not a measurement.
{"formula": "BaO2", "space_group": "I4/mmm", "property": "point defect", "of": {"defect": "N on O's site"}, "method": {"name": "HSE06 supercell at one k-point, with the atoms held where r²SCAN left them after a search in PBEsol, and corrected for its size", "program": "VASP 6.6.1, with our DFT code for the band gap and the permittivities, our DFT code for the search for higher spins, and pydefect 0.10.1 for the correction", "known_error": "Only two deep acceptors' levels were checked, which were 0.06 and 0.13 eV deeper than measured."}, "notes": ["Charges from +3 to −1 were calculated, in a supercell of 48 atoms whose images lie 10.3 Å apart. There, at one mean-value k-point, away from Γ, VASP relaxed 17 defect structures with PBEsol, and then, with r²SCAN, the best at each charge that the defect held. A relaxation stops, often at its first step in the second functional, once it is predicted to gain under 4 meV more in the first or 8 meV in the second, and that gain is counted. One that runs out of steps may have up to 50 meV left. The size correction (after Kumagai and Oba) uses a static permittivity of 13.0 to 14.5 by axis.", "Only the nearest neighbours are listed, so longer bonds may be left out.", "The remaining notes are on the crystal's structure and ground state.", "The gap in r²SCAN is typically 20 to 30% too narrow, by our tests."], "caution": "Some of these results are doubtful; see the notes after them.", "values": {"host_band_gap_eV": 3.82, "stable_charges": [1, 0, -1], "transition_levels": [{"charges": "+1/0", "above_valence_band_eV": 1.08, "below_conduction_band_eV": 2.74}, {"charges": "0/-1", "above_valence_band_eV": 2.78, "below_conduction_band_eV": 1.03}]}, "structure": {"cell": {"a": 3.81, "c": 6.858}, "sites": [["Ba", "2a", 0, 0, 0], ["O", "4e", 0, 0, 0.3921]], "relaxed_in": "r²SCAN", "starting_structure": "a measured one from the Crystallography Open Database"}, "ground_state": {"method": "r²SCAN", "program": "our DFT code", "energy_above_hull_meV_per_atom": 0, "magnetic_order": "none"}, "notes_on_the_results": {"notes": ["VASP then ran HSE06 on three of the defect's structures and on the perfect cell, with the atoms held. Those are the states that were stable in r²SCAN or might become so, and the hybrid hasn't tested any other charge. The valence-band top is the perfect cell's highest level, moved by r²SCAN's step from its k-point to the true top, and the gap of 3.8 eV is HSE06's by our DFT code.", "As the Fermi level rises through the gap, the defect's charge goes from +1 to 0, then −1. (+1/0) lies 1.08 eV above the valence-band top and 2.74 eV below the conduction-band bottom. (0/−1) lies 2.78 eV above the valence-band top and 1.03 eV below the conduction-band bottom.", "At a charge of −1, it has 2 O at 1.40 to 1.47 Å, where O had 1 O at 1.48 Å, and lies 0.4 Å off the site, and one O atom has moved 2.3 Å towards the defect's site. At a charge of 0, with one unpaired electron and 78% of the atoms' spin on one N and one O, it has 2 O at 1.32 to 1.38 Å, where O had 1 O at 1.48 Å, and lies 0.3 Å off the site, and one O atom has moved 2.3 Å towards the defect's site. At a charge of +1, it has 2 O at 1.26 to 1.30 Å, where O had 1 O at 1.48 Å, and one O atom has moved 2.3 Å towards the defect's site.", "Where a closed shell's last filled and first empty orbitals lay close in energy and were at least partly localised, our DFT code relaxed it in r²SCAN both without spin and as a triplet. For the charge of +1, where they lay 0.54 eV apart, the triplet lies 1.36 eV higher than the closed shell once the spread carriers have moved with the band edges (0.53 eV higher before). Our DFT code then ran HSE06 on both spins, each held at its own structure in r²SCAN. In HSE06 the triplet at +1 is 1.43 eV higher than the closed shell. At the closed shell's structure instead, the triplet lies 1.53 eV higher than the closed shell. No state with opposed spins and no net moment was sought.", "At a charge of +1, HSE06 leaves a force of 2.2 eV/Å, net of any in the perfect cell, on an atom, so that state might gain up to some tenths of an eV by relaxing.", "Where this defect's charge is +1, an atom has left its site, or a carrier lies some way off, so the defect has no clear centre. The size correction's point charge is then put at whichever of several places, among the defect's parts, makes the correction largest. One point charge describes so extended a defect only roughly, so that energy and its levels are less sure.", "In the study in r²SCAN, the last electron at a charge of −1 is bound hardly more deeply, if at all, than one that traps itself in the perfect crystal, which gains perhaps 1.59 eV with its self-interaction avoided. So it may belong or pass to the host, and that charge may not be stable. HSE06 often makes so wide a gap too narrow, by a few tenths of an eV or, in the widest, by over 2 eV, so levels may lie further from one edge or both than is given, and one just inside the true gap may be missed.", "The remaining notes are on the crystal's structure and ground state.", "Learned potentials relaxed some other structures of this formula and put them higher, and DFT didn't calculate them, so one may still be lower."]}, "run_times": {"this_property": ["Our DFT code, r²SCAN single point (3 atoms, 200 k-points): 3 s on 4 vCPUs (Intel Xeon).", "Our DFT code, HSE06 single point with band energies (3 atoms, 6×6×6 k-mesh, bands at 1 k-point): 5 s on 16 vCPUs (AMD EPYC).", "Our DFT code, r²SCAN single point with band energies (3 atoms, 432 k-points, bands at 4 k-points): 2 s on 4 vCPUs (AMD EPYC).", "Our DFT code, r²SCAN DFPT Γ-point phonons, permittivity and Born charges with their ground state (3 atoms, 7×7×7 k-mesh, 7×7×7 k-mesh for the density and further k-points of its own for the field's response): 7 s on 4 vCPUs (AMD EPYC).", "pydefect, finite-size charge corrections, 23 runs: 2 to 4 s each on 4 vCPUs, summing to 56 s.", "Our DFT code, r²SCAN relaxation of a supercell's atoms, to compare its spins, 2 runs (48 atoms, 1 k-point, 6 steps): 4.4 min and 10 min (spin-polarised) on 4 vCPUs (Intel Xeon).", "Our DFT code, HSE06 single point of a supercell, to compare its spins, 3 runs (48 atoms, 1 k-point): from 3.7 min to 12 min (spin-polarised) on 4 vCPUs (Intel Xeon), summing to 23 min.", "Its runs, timed or not, include those on the perfect crystal, and the semilocal search for the defect's structures."]}}